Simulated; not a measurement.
{"material": "amorphous Si₆₁B₃₃H₆ at 2.066 g/cm³", "family": "covalent amorphous films", "design": {"base": "Si", "second": "H", "second_percent": 6, "third": "B", "third_percent": 33, "fourth": null, "fourth_percent": 0, "packing": 89}, "nominal_atomic_percent": {"B": 33.0, "H": 6.0, "Si": 61.0}, "method": "One cell of this glass, which learned potentials quenched from the melt and DFT then relaxed. One cell's values scatter about the glass's. Springs hindered gas molecules from forming while it was hot, and where there is Si they also hinder any O from bonding to C or H. The density is an input. So fast a quench leaves far more dangling bonds than a real film has, and the composition may really crystallise or unmix. VASP then calculated the cells in r²SCAN+rVV10 at one k-point, without spin. A cell counts as relaxed if no force is over 0.15 eV/Å. A learned potential proposes how the ions follow a strain or a field, and directions in which it slides are pinned. That can leave one cell's modulus a fifth too high. The moduli are Voigt's averages, an upper bound. Neighbours are counted within 0.4 Å of the sum of their covalent radii but not across four-membered rings, and their means are over the atoms other than hydrogen. The mean bond length averages each kind of bond's median, and leaves out bonds to hydrogen. The formation energy is from the elements' crystals and molecules, whose runs had their own cutoff and k-meshes, with no correction. The electrons' responses are plain r²SCAN's. The spectrum is of independent electrons on a finer mesh, with the empty bands raised by HSE06's shift. The index is at 633 nm, from ε∞ in a finite field, with that spectrum's dispersion. A defect's absorption can pull a cell's index below √ε∞.", "check_against_measurements": {"summary": "Against measurements on deposited films, at their measured densities, this method's mean error, and its root-mean-square error in a change, were: Young's modulus 15% high and 31% (9 cases, and 4 with no value); index 31% high and 76% (10 cases, and 7 with no value); dielectric constant κ 4% low and 23% (13 cases, and 1 with no value). Over amorphous materials of all sorts, they were 1% high and 2% for 50 bond lengths, and 1% high and 13% for 53 coordination numbers. The index did no better than predicting no change. No formation energy or thermal conductivity was compared.", "properties": {"Young's modulus": {"bar": "missed, with an error in a change of 31%, against a bar of 22% and 143% for predicting no change", "least_change_taken_as_resolved": "37%"}, "dielectric constant κ": {"bar": "missed, with an error in a change of 23%, against a bar of 15% and 40% for predicting no change", "least_change_taken_as_resolved": "27%"}, "mean bond length": {"bar": "missed, with an error in a change of 2.7% among films, against a bar of 2% and 22% for predicting no change", "least_change_taken_as_resolved": "4%"}, "mean coordination number": {"bar": "missed, with an error in a change of 13% (15% among films), against a bar of 10% and 69% for predicting no change", "least_change_taken_as_resolved": "17%"}}, "failed": {"refractive index": "an error in a change of 76%, against a bar of 3.5% and 18% for predicting no change"}}, "atoms_in_the_cell": {"B": 34, "H": 6, "Si": 63}, "density_g_per_cm3": 2.066, "youngs_modulus_gpa": 97.335, "mean_coordination": 4.557, "mean_bond_length_angstrom": 2.124, "formation_energy_ev_per_atom": 0.309, "pressure_gpa": -2.724, "bulk_modulus_gpa": 56.875, "shear_modulus_gpa": 40.063, "hse06_gap_between_levels_at_gamma_ev": 0.501, "failures": ["It gave no response to a field. Its ε∞ was very uneven or far too large, as a level in the gap can make it, and is left out."], "structure_from_the_learned_potential": {"cubic_cell_side_angstrom": 11.987, "positions_angstrom": {"B": [[11.788, 9.812, 4.309], [0.288, 10.012, 11.573], [11.304, 9.633, 10.125], [1.55, 0.457, 9.826], [8.498, 1.255, 0.684], [0.835, 6.573, 7.305], [11.176, 11.416, 3.455], [11.108, 11.044, 9.12], [9.715, 11.135, 6.013], [8.873, 1.554, 2.36], [3.186, 8.482, 6.272], [9.773, 2.451, 1.147], [11.757, 0.519, 9.787], [0.966, 9.11, 10.201], [8.306, 10.724, 3.228], [0.662, 11.62, 8.543], [2.647, 5.117, 5.86], [9.392, 0.164, 3.258], [1.047, 4.921, 6.735], [0.657, 2.284, 4.378], [1.318, 6.212, 5.596], [10.953, 9.569, 2.772], [9.748, 10.757, 2.197], [3.57, 9.914, 5.193], [10.152, 0.383, 4.831], [1.217, 1.876, 5.866], [0.357, 9.853, 8.745], [10.372, 8.651, 4.228], [8.483, 11.695, 4.74], [10.706, 9.586, 5.711], [11.384, 11.189, 5.364], [11.007, 11.183, 10.928], [1.578, 7.834, 6.343], [9.202, 9.206, 2.946]], "H": [[11.21, 3.742, 10.252], [10.427, 5.895, 0.057], [9.514, 3.52, 0.676], [6.133, 6.781, 11.744], [1.327, 7.98, 10.344], [11.173, 1.545, 9.65]], "Si": [[3.531, 3.733, 4.455], [11.816, 2.075, 1.055], [0.803, 0.095, 6.599], [3.303, 1.376, 9.517], [9.979, 8.145, 9.828], [2.691, 8.069, 2.546], [6.436, 6.365, 3.916], [4.31, 11.937, 7.902], [10.332, 4.136, 9.109], [10.238, 6.625, 4.428], [3.428, 2.395, 1.012], [3.934, 6.644, 6.412], [0.624, 0.249, 11.656], [7.34, 3.186, 4.787], [10.853, 6.482, 8.381], [6.263, 6.606, 6.218], [1.414, 3.806, 3.384], [7.693, 10.795, 10.565], [0.514, 0.906, 2.958], [2.637, 5.547, 8.079], [11.774, 8.673, 1.086], [8.579, 9.597, 5.082], [3.114, 10.4, 1.876], [6.893, 1.255, 2.074], [7.976, 0.651, 9.057], [8.231, 9.336, 8.766], [6.171, 10.056, 0.155], [4.666, 1.184, 11.389], [6.522, 10.969, 2.352], [4.196, 1.272, 4.533], [10.744, 2.377, 4.988], [5.594, 3.159, 1.53], [4.607, 9.726, 7.009], [2.185, 10.63, 10.421], [1.052, 6.648, 1.676], [6.276, 3.346, 8.155], [2.516, 3.194, 6.664], [11.964, 8.745, 7.141], [1.779, 8.971, 4.584], [2.837, 0.678, 2.602], [9.205, 3.362, 3.352], [7.504, 4.687, 6.627], [5.644, 4.248, 3.61], [4.084, 10.904, 11.799], [9.467, 11.199, 7.99], [6.917, 8.822, 6.786], [11.191, 3.83, 6.88], [5.048, 7.793, 2.704], [6.943, 2.247, 11.715], [3.058, 11.755, 5.93], [8.598, 5.754, 3.046], [1.485, 3.871, 1.068], [3.865, 3.472, 8.541], [9.711, 5.645, 6.523], [8.51, 7.69, 1.7], [8.05, 2.968, 9.694], [6.788, 0.943, 5.165], [6.361, 7.85, 0.776], [9.387, 11.442, 0.187], [0.394, 5.884, 3.826], [6.298, 1.062, 7.464], [10.078, 7.351, 0.036], [4.76, 9.963, 3.524]]}}, "structure_relaxed_by_dft": {"cubic_cell_side_angstrom": 11.987, "positions_angstrom": {"B": [[11.75, 9.779, 4.306], [0.258, 9.988, 11.571], [11.272, 9.615, 10.12], [1.507, 0.519, 9.817], [8.533, 1.236, 0.656], [0.796, 6.608, 7.293], [11.131, 11.348, 3.442], [11.119, 11.027, 9.094], [9.686, 11.124, 6.009], [8.893, 1.547, 2.347], [3.204, 8.49, 6.31], [9.764, 2.426, 1.049], [11.697, 0.509, 9.81], [0.945, 9.073, 10.216], [8.268, 10.714, 3.217], [0.675, 11.663, 8.57], [2.656, 5.075, 5.938], [9.384, 0.143, 3.241], [1.061, 4.955, 6.725], [0.83, 2.183, 4.344], [1.322, 6.248, 5.584], [10.914, 9.52, 2.766], [9.702, 10.702, 2.186], [3.569, 9.927, 5.204], [10.143, 0.368, 4.825], [1.339, 1.803, 5.894], [0.365, 9.818, 8.755], [10.335, 8.608, 4.241], [8.461, 11.697, 4.736], [10.671, 9.557, 5.726], [11.353, 11.149, 5.388], [10.99, 11.173, 10.932], [1.582, 7.832, 6.348], [9.155, 9.159, 2.94]], "H": [[11.301, 3.671, 10.279], [10.426, 5.908, 0.034], [9.554, 3.556, 0.673], [5.991, 6.832, 11.732], [1.335, 7.949, 10.351], [11.095, 1.527, 9.661]], "Si": [[3.545, 3.957, 4.37], [11.817, 2.074, 0.991], [0.778, 0.069, 6.611], [3.312, 1.38, 9.49], [9.941, 8.122, 9.805], [2.654, 8.104, 2.568], [6.431, 6.42, 3.939], [4.324, 11.925, 7.915], [10.438, 4.055, 9.115], [10.223, 6.581, 4.428], [3.44, 2.477, 1.016], [3.945, 6.654, 6.49], [0.605, 0.242, 11.631], [7.401, 3.21, 4.839], [10.835, 6.444, 8.368], [6.256, 6.58, 6.24], [1.413, 3.811, 3.379], [7.67, 10.794, 10.578], [0.408, 0.869, 2.909], [2.681, 5.49, 8.106], [11.749, 8.644, 1.076], [8.543, 9.588, 5.068], [3.03, 10.511, 1.889], [6.926, 1.275, 2.041], [7.98, 0.651, 9.082], [8.199, 9.335, 8.77], [6.1, 10.095, 0.148], [4.639, 1.269, 11.377], [6.483, 11.015, 2.348], [4.184, 1.36, 4.637], [10.789, 2.341, 4.923], [5.621, 3.189, 1.54], [4.613, 9.699, 7.065], [2.143, 10.635, 10.355], [1.044, 6.66, 1.702], [6.349, 3.349, 8.166], [2.842, 2.989, 6.462], [11.971, 8.74, 7.13], [1.732, 8.963, 4.633], [2.843, 0.824, 2.677], [9.205, 3.341, 3.335], [7.536, 4.693, 6.642], [5.731, 4.266, 3.613], [4.014, 10.997, 11.799], [9.456, 11.196, 7.989], [6.897, 8.783, 6.814], [11.284, 3.787, 6.832], [5.01, 7.835, 2.714], [6.966, 2.273, 11.704], [3.053, 11.769, 5.966], [8.578, 5.75, 3.052], [1.483, 3.895, 1.057], [3.947, 3.427, 8.454], [9.749, 5.583, 6.507], [8.443, 7.656, 1.671], [8.108, 2.985, 9.702], [6.784, 0.979, 5.196], [6.293, 7.884, 0.762], [9.364, 11.402, 0.179], [0.379, 5.857, 3.847], [6.303, 1.065, 7.483], [10.047, 7.358, 0.032], [4.741, 10.013, 3.534]]}}, "run_times": ["melt and quenches on learned NEPs in LAMMPS, and an anneal on PET-MAD-S 1.6, 6 runs (103 to 106 atoms): 4,582 to 8,943 s each on 4 vCPUs (AMD EPYC).", "r²SCAN+rVV10 relaxation in VASP, 6 runs (103 to 106 atoms): 464 to 913 s each on 16 vCPUs (AMD EPYC, Intel Xeon).", "r²SCAN response to a field in VASP, 2 runs (103 atoms): 1,219 to 1,309 s each on 16 vCPUs (AMD EPYC).", "r²SCAN+rVV10 force constants in VASP, 2 runs (103 atoms): 355 to 421 s each on 16 vCPUs (AMD EPYC).", "r²SCAN+rVV10 elastic constants in VASP, 6 runs (103 to 106 atoms): 536 to 1,253 s each on 16 vCPUs (AMD EPYC, Intel Xeon).", "HSE06 levels in VASP, 4 runs (103 to 106 atoms): 74 to 94 s each on 16 vCPUs (AMD EPYC).", "r²SCAN optical spectrum in VASP, 4 runs (103 to 106 atoms): 361 to 563 s each on 16 vCPUs (AMD EPYC, Intel Xeon).", "r²SCAN response to a field in VASP, with no result, 2 runs: 129 to 2,257 s each on 16 vCPUs (Intel Xeon)."]}